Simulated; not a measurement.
{"formula": "KCu2MnCl6", "space_group": "C2/c", "property": "plasma frequency and Fermi velocity", "method": {"name": "r²SCAN+U+rVV10 (U = 1.7 eV on Mn)", "program": "The DFT code and BoltzTraP2 26.3.1", "known_error": "In our tests on 28 metals, its plasma frequencies missed the measured ones by 13% in the median and were mostly too high, most of all in the magnets Fe and FeSn, at 1.7 and 2.6 times the measured."}, "notes": ["BoltzTraP2 interpolated the bands from 336 irreducible k-points. The sums over the Fermi surface are at 300 K, without spin–orbit coupling. The plasma frequency is Drude's, unscreened. All electrons are taken to have one mean free path λ, which isn't calculated. Correlations that make electrons heavier are left out.", "These figures depend on the U, and this method can leave a real Mott insulator metallic.", "These are the figures of the magnetic order that is given, and can change much with that order.", "The remaining notes are on the crystal's structure and ground state.", "r²SCAN binds monovalent Cu in halides too weakly against divalent Cu and the metal, by 0.3 to 0.5 eV for each Cu atom in our tests against measurement. So it makes the real CuCl, CuBr and CuI unstable, and halides with less Cu too stable.", "r²SCAN+U+rVV10 can choose the wrong magnetic order, or give one to a crystal that really has none."], "caution": "The crystal's structure or ground state is in some doubt; see the notes after the results.", "values": {"plasma_frequency_eV": 0.43, "rms_fermi_velocity_1e5_m_per_s": 0.48, "resistivity_times_mean_free_path_1e-16_ohm_m2": 141, "lowest_plasma_frequency_eV": 0.26, "highest_plasma_frequency_eV": 0.56, "resistivity_times_mean_free_path_along_best_axis_1e-16_ohm_m2": 84.2, "resistivity_times_mean_free_path_along_worst_axis_1e-16_ohm_m2": 349, "spin_polarisation_of_current_percent": 100}, "structure": {"cell": {"a": 12.923, "b": 11.226, "c": 7.416, "beta": 112.41}, "sites": [["K", "4e", 0, 0.1739, 0.25], ["Cu", "8f", 0.1821, 0.457, 0.2059], ["Mn", "4e", 0, 0.8212, 0.25], ["Cl", "8f", 0.1223, 0.0525, 0.6599], ["Cl", "8f", 0.1242, 0.2799, 0.0195], ["Cl", "8f", 0.1425, 0.4074, 0.4668]], "relaxed_in": "r²SCAN+U+rVV10 (U = 1.7 eV on Mn)", "starting_structure": "a calculated one from the Alexandria database"}, "ground_state": {"method": "r²SCAN+U+rVV10", "program": "dft", "energy_above_hull_meV_per_atom": 95, "magnetic_order": "ferrimagnetic"}, "notes_on_the_results": {"notes": ["The plasma frequency is 0.56 eV at 5° from c, 0.41 at 5° from the normal to the bc plane and 0.26 along b, with a root mean square of 0.43.", "The resistivity times λ is 84.2 × 10⁻¹⁶ Ω m² along c, 155 normal to the bc plane and 349 along b, with a harmonic mean of 141.", "The mean plasma frequency is 0.43 eV for the majority spin and 0.00 eV for the minority spin, which add in squares. In these sums the two spins have 0.76 and 0.00 states per eV and atom. With one relaxation time, the current's spin polarisation is 100%, in favour of the majority spin.", "The remaining notes are on the crystal's structure and ground state.", "The crystal comes out as a metal with its U, which suits insulators: a U favours moments, and an order of charges or orbitals that would open a gap can be missed."]}, "run_times": {"this_property": ["r²SCAN+U+rVV10 single point with band energies, 5 runs (20 atoms, 224 k-points, spin-polarised): from 70 s (bands at 128 k-points) to 4.0 min (bands at 320 k-points) on 16 vCPUs, summing to 13 min.", "BoltzTraP2, band interpolation and Boltzmann transport, 3 runs (20 atoms, 6 bands): from 3 s (52 irreducible k-points) to 4 s (336 irreducible k-points) on 4 vCPUs (AMD EPYC), summing to 11 s.", "Together these used 3.4 vCPU-hours."]}}